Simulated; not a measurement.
{"formula": "CaAg6Al4", "space_group": "P-6m2", "property": "electric field gradients and quadrupole couplings", "method": {"name": "r²SCAN", "program": "our DFT code", "known_error": "In our tests on 74 crystals, 83 quadrupole couplings of various elements lay typically 10% from the measured ones, and within 25% four times in five, though small ones can be far off."}, "notes": ["The gradients are for atoms at rest. Vzz is the tensor's principal value of largest size. A coupling is the size of eQVzz/h, for the isotope's tabulated quadrupole moment Q (Stone, IAEA, INDC(NDS)-0833, 2021). A site's number counts its element's sites in the structure's order."], "caution": "Some of these results are doubtful; see the notes after them.", "structure": {"cell": {"a": 7.396, "c": 4.317}, "sites": [["Ca", "1a", 0, 0, 0], ["Ag", "3j", 0.5351, 0.4649, 0], ["Ag", "3k", 0.2023, 0.7977, 0.5], ["Al", "1c", "1/3", "2/3", 0], ["Al", "3k", 0.7977, 0.2023, 0.5]], "relaxed_in": "r²SCAN", "starting_structure": "a calculated one from the Alexandria database"}, "values": {"sites": {"Ca": {"Vzz_1e21_V_per_m2": -0.97, "asymmetry": 0.0, "isotope": "43Ca", "quadrupole_coupling_size_MHz": 0.954, "highest_NQR_line_MHz": 0.204}, "Ag1": {"Vzz_1e21_V_per_m2": -1.06, "asymmetry": 0.89}, "Ag2": {"Vzz_1e21_V_per_m2": -4.31, "asymmetry": 0.02}, "Al1": {"Vzz_1e21_V_per_m2": -0.68, "asymmetry": 0.0, "Vzz_axis": "along c", "isotope": "27Al", "quadrupole_coupling_size_MHz": 2.4, "highest_NQR_line_MHz": 0.721}, "Al2": {"Vzz_1e21_V_per_m2": -0.43, "asymmetry": 0.68, "Vzz_axis": "at right angles to c", "isotope": "27Al", "quadrupole_coupling_size_MHz": 1.52, "highest_NQR_line_MHz": 0.423}}}, "ground_state": {"method": "r²SCAN", "program": "our DFT code", "energy_above_hull_meV_per_atom": 78, "magnetic_order": "none"}, "repeats": [{"of": "a calculation of field gradients", "report": ["Electric field gradients at Al, by VASP in r²SCAN, for the crystal at rest. Vzz is the tensor's principal value of largest size, in 10²¹ V/m², and η its asymmetry. C_Q is the size of eQVzz/h, for ²⁷Al, which has spin 5/2 and Q = +146.6 mb. Every atom is held where it was in our DFT code's calculation of the field gradients.", "Al1: Vzz = −0.67 along c and η = 0, so ²⁷Al has C_Q = 2.37 MHz and its highest NQR line at 0.711 MHz.", "Al2: Vzz = −0.50 at right angles to c and η = 0.65, so ²⁷Al has C_Q = 1.76 MHz and its highest NQR line at 0.494 MHz. A coarser mesh of k-points changes it by 10%.", "Of these sites Al1 counts, since its gradient is the largest.", "Vzz at other sites: Ca −0.94, Ag1 −1.24, Ag2 −4.39.", "In our tests in r²SCAN, gradients of under 10²¹ V/m² differed between the two codes by 0.09 × 10²¹ or more at one site in ten.", "The number of sites follows from the structure, which the repeat holds, so it isn't checked."]}], "notes_on_the_results": {"notes": ["At Al2, a coarser mesh of k-points changes the gradient by 12%.", "By Löwdin's projections, Al1's p orbital along the axis of Vzz holds 0.97 electrons, and the two across it 0.88 each on average; Al2's p orbital along the axis of Vzz holds 0.87 electrons, and the two across it 0.86 each on average. These counts move charge from anions to cations, so they compare only between sites with like neighbours, and to about 0.03 electron. In our tests an imbalance of under 0.2 electron followed the gradient poorly.", "At Ca, Ag1 and Ag2, a coarser mesh of k-points may change the gradient by up to a quarter, or by 0.04 × 10²¹ V/m² where it is small.", "Where the asymmetry is near 1, Vzz's sign and axis say little."]}, "run_times": {"this_property": ["Our DFT code, r²SCAN single point with electric field gradients (11 atoms, 1,215 k-points): 21 s on 16 vCPUs (Intel Xeon).", "Our DFT code, r²SCAN single point with electric field gradients (11 atoms, 588 k-points): 17 s on 4 vCPUs (AMD EPYC).", "Our DFT code, r²SCAN single point (11 atoms, 588 k-points): 19 s on 4 vCPUs (AMD EPYC).", "Together these used 8.0 vCPU-minutes."]}}